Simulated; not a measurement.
{"formula": "Ag6Ga2Al", "space_group": "P-1", "property": "plasma frequency and Fermi velocity", "method": {"name": "r²SCAN", "program": "The DFT code and BoltzTraP2 26.3.1", "known_error": "In our tests on 28 metals, its plasma frequencies missed the measured ones by 13% in the median and were mostly too high, most of all in the magnets Fe and FeSn, at 1.7 and 2.6 times the measured."}, "notes": ["BoltzTraP2 interpolated the bands from 5410 irreducible k-points. The sums over the Fermi surface are at 300 K, without spin–orbit coupling. The plasma frequency is Drude's, unscreened. All electrons are taken to have one mean free path λ, which isn't calculated. Correlations that make electrons heavier are left out."], "structure": {"cell": {"a": 5.06, "b": 5.033, "c": 6.208, "alpha": 84.05, "beta": 76.15, "gamma": 80.37}, "sites": [["Ag", "2i", 0.1159, 0.2269, 0.5604], ["Ag", "2i", 0.3385, 0.6825, 0.6825], ["Ag", "2i", 0.4337, 0.8694, 0.2136], ["Ga", "2i", 0.2048, 0.4371, 0.1193], ["Al", "1a", 0, 0, 0]], "relaxed_in": "r²SCAN", "starting_structure": "a calculated one from the Alexandria database"}, "values": {"plasma_frequency_eV": 6.82, "rms_fermi_velocity_1e5_m_per_s": 10.8, "resistivity_times_mean_free_path_1e-16_ohm_m2": 12.0, "lowest_plasma_frequency_eV": 6.1, "highest_plasma_frequency_eV": 7.26, "resistivity_times_mean_free_path_along_best_axis_1e-16_ohm_m2": 10.7, "resistivity_times_mean_free_path_along_worst_axis_1e-16_ohm_m2": 14.1}, "ground_state": {"method": "r²SCAN", "program": "dft", "energy_above_hull_meV_per_atom": 44, "magnetic_order": "none"}, "notes_on_the_results": {"notes": ["The plasma frequency is 7.26 eV at 7° from [101], 7.03 at 23° from [1−1−1] and 6.10 at 14° from [11−1], with a root mean square of 6.82. On their own k-mesh, these sums have 0.26 states per eV and atom at the Fermi level.", "The resistivity times λ is 10.7 × 10⁻¹⁶ Ω m² at 2° from [101], 11.6 at 20° from [1−1−1] and 14.1 at 9° from [11−1], with a harmonic mean of 12.0."]}, "run_times": {"this_property": ["r²SCAN single point with band energies, 12 runs (9 atoms, 320 k-points): from 14 s (bands at 991 k-points) to 34 s (bands at 1,082 k-points) on 16 vCPUs (AMD EPYC), summing to 4.6 min.", "BoltzTraP2, band interpolation and Boltzmann transport, 3 runs (9 atoms, 5 bands): from 13 s (272 irreducible k-points) to 22 s (1,982 irreducible k-points) on 4 vCPUs (Intel Xeon), summing to 51 s.", "BoltzTraP2, band interpolation and Boltzmann transport (9 atoms, 5 bands, 5,410 irreducible k-points): 60 s on 32 vCPUs (AMD EPYC).", "Together these used 1.8 vCPU-hours."]}}